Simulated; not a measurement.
{"fragment": "Al(N(CH3)2)3", "formula": "AlC6H18N3", "face": "D0₂₃-ZrAl₃(110)", "about": "Part of a network of reactions for the thermal atomic layer deposition of ZrAl3 on itself. The slab was cut from the crystal at rev-vdW-DF2's lattice (a = 4.007, c = 17.296 Å), and is 8.6 Å thick, with its lowest 57% of atoms held and Al outermost. In rev-vdW-DF2 it had the lowest surface energy of 26 endings of 5 low-index faces that aren't polar, each in its smallest cell, at chemical potentials midway between those of the film's equilibria with its two neighbouring solids. In rev-vdW-DF2's tests of this slab with Cl, CO and an adatom, a finer k-mesh than the energies' moved an energy of adsorption by up to 0.03 eV (1.9%), a wider cell (where the site was the same) by 0.01 eV (0.7%), and more held layers by 0.05 eV (3.6%), where the percentages are of those energies' mean size. The film is taken to be this form of the crystal, though it may grow in another, or be amorphous.", "method": "Plane-wave PAW DFT. rev-vdW-DF2 made the structures and vibrations, from starts that learned potentials proposed, and r²SCAN+rVV10, optB88-vdW and RPBE are single points on those structures. optB88-vdW is close kin to rev-vdW-DF2, so their agreement shows little, and RPBE has no dispersion, so it binds large fragments too weakly. A star marks what is adsorbed. Each fragment is alone in its cell on a clean face, where a film that grows is crowded and rough. Energies are electronic, with no zero-point energy unless they say so. The slab is Al110Zr30, with its lowest 80 atoms held, in a cell of 2.45 nm² by 27.5 Å, with a dipole correction. Its k-mesh is 2×2 shifted for structures and 2×2 shifted for energies, which are extrapolated from a Gaussian smearing of 0.2 eV. Each energy had a search for lower electronic states. rev-vdW-DF2's also tested for a magnet, and the other methods have spin only where it found one. Free molecules and solids were relaxed in rev-vdW-DF2 too, in cells and meshes of their own, and each method has one cutoff for them and the slab. Atoms count as bonded within 1.22 times the sum of their covalent radii plus 0.1 Å, and hollows of different stacking aren't told apart. Wavenumbers are with the slab held still, so by the reduced mass the stretch of a bond to one of its atoms is too low, by up to about half where that atom is much the lighter.", "search": "The learned potential PET-MAD relaxed 112 starts, which were made by bringing the free molecule down onto the face, and as that could put its centre on the slab, 72 more that were docked. It then tried 96 changes to the lowest. Another learned potential relaxed 144 more starts. DFT relaxed 4 of the proposed structures.", "known_errors": ["Against 9 binding energies of H, O and small molecules on Ru, Rh and Ir, derived from measurements, the mean absolute error was 0.33 eV (29% of the mean size) in rev-vdW-DF2, 0.49 (43%) in r²SCAN+rVV10, 0.33 (29%) in optB88-vdW and 0.29 (25%) in RPBE. In rev-vdW-DF2, all of them were too strong. RPBE's error is mostly that of NH₃ and two alkanes, which it binds too weakly or not at all. In rev-vdW-DF2, 7 differences between them of over 0.2 eV (0.61 on average) were 25% off, and 100% had the right sign. So rev-vdW-DF2 missed our pass mark (0.2 eV and 25%, with differences under 50% off and 85% right in sign). Trends between faces are barely tested. No measured case had a halogen, a precursor or a large ligand, or was on Mo or a compound.", "In all 26 whole reactions that were checked against tabulated enthalpies (of metal halides, carbonyls and RuO₄), all four methods put the way from the gaseous precursor to the film too far uphill, by a mean 1.6 to 1.9 eV a molecule (47% to 57% of the mean size). Their spread doesn't show this error, and how it's shared among the steps is unknown.", "A random 75 early fragments were searched again, about three times as hard and from another seed. In rev-vdW-DF2 that found a state over 0.1 eV lower (3% of a mean formation energy) in 6 of them, by at most 0.8 eV. The larger ones among them had had about 50 to 65 starts on PET-MAD, where later ones have 112."], "adsorption_energy_eV": {"reaction": "Al(N(CH3)2)3(g) → Al(N(CH3)2)3*", "rev-vdW-DF2": -2.89, "r²SCAN+rVV10": -3.07, "optB88-vdW": -2.92, "RPBE": -1.16, "range": "1.91 eV, 76% of their mean size (0.18 eV without RPBE)", "signs": "agree"}, "formation_energy_eV": {"reaction": "Al(solid) + 6 CH4(g) + 3 NH3(g) → Al(N(CH3)2)3* + 7.5 H2(g)", "rev-vdW-DF2": 2.08, "r²SCAN+rVV10": 2.65, "optB88-vdW": 1.71, "RPBE": 5.3, "range": "3.59 eV, 122% of their mean size (0.94 eV without RPBE)", "signs": "agree"}, "desorption": {"about": "Whole, by detailed balance with an ideal gas, assuming that every collision sticks with no barrier, on 15 sites a nm². It may react sooner. The adsorbate's atoms vibrate harmonically on a rigid slab, with imaginary modes and those under 50 cm⁻¹ raised to that, which understates the entropy of what is loosely bound.", "°C": [200, 300, 400], "rev-vdW-DF2_zero_point_change_on_adsorbing_eV": 0.04, "free_energy_of_adsorption_at_10_Pa_eV": {"rev-vdW-DF2": [-1.33, -1.01, -0.7], "r²SCAN+rVV10": [-1.51, -1.19, -0.88], "optB88-vdW": [-1.36, -1.04, -0.73], "RPBE": [0.41, 0.72, 1.03]}, "log10_rate_constant_per_s": {"rev-vdW-DF2": [-10.4, -5.2, -1.5], "r²SCAN+rVV10": [-12.2, -6.7, -2.8], "optB88-vdW": [-10.7, -5.4, -1.7], "RPBE": [8.1, 10.1, 11.5], "range": [20.3, 16.8, 14.3], "range_without_RPBE": [1.8, 1.5, 1.3]}}, "in_rev-vdW-DF2": {"bonded": "Al to 2 Al and 1 Zr; N to 1 Al (×2)", "bonds_to_the_slab_Å": {"Al1–Al(s)": [2.86, 2.93], "Al1–Zr(s)": [3.03], "N6–Al(s)": [2.01], "N15–Al(s)": [2.01]}, "own_bonds_Å": {"Al1–N6": 2.04, "C2–N6": 1.48, "N6–C7": 1.49, "Al1–N15": 2.05, "C11–N15": 1.48, "N15–C16": 1.48, "Al1–N24": 1.83, "C20–N24": 1.45, "N24–C25": 1.44}, "bader_charge_e": -0.96, "bader_charges_e": {"Al1": 1.68, "C2": 0.3, "N6": -1.49, "C7": 0.29, "C11": 0.3, "N15": -1.49, "C16": 0.29, "C20": 0.35, "N24": -1.37, "C25": 0.35}, "work_function_eV": {"clean": 4.21, "with_it": 3.83}, "d_band_centre_of_the_bonded_atoms_when_clean_eV": 1.24, "largest_move_of_a_slab_atom_Å": 0.2, "wavenumbers_cm-1": "52 65 69 88 98 145 147 160 161 202 210 218 220 230 240 251 258 275 280 288 309 326 349 359 383 433 469 477 482 586 874 880 961 1012 1015 1051 1072 1073 1077 1082 1087 1118 1133 1136 1154 1191 1194 1245 1377 1383 1386 1398 1400 1405 1407 1411 1415 1418 1426 1432 1435 1448 1449 1455 1459 1468 2813 2830 2832 2851 2886 2891 2895 2897 2935 2942 2957 2960 2962 2966 2980 2984 2996 3012", "poses_and_their_eV_above_it_on_the_structures_mesh": [["Al to 2 Al and 1 Zr; N to 1 Al (×2)", 0.0], ["Al to 3 Al and 1 Zr; N to 1 Al (×3)", 0.17], ["Al to 2 Al and 1 Zr; N to 1 Al (×2)", 0.23]], "structure_Å": "Al1 0.00 0.00 1.54; C2 1.17 -2.68 2.53; H3 2.13 -2.45 2.03; H4 1.24 -2.35 3.59; H5 1.04 -3.77 2.52; N6 0.05 -2.01 1.84; C7 -1.20 -2.50 2.49; H8 -1.32 -3.58 2.31; H9 -2.08 -1.98 2.09; H10 -1.17 -2.32 3.58; C11 2.84 0.14 2.78; H12 2.53 -0.18 3.79; H13 3.74 0.78 2.89; H14 3.14 -0.75 2.21; N15 1.77 0.88 2.09; C16 1.54 2.12 2.86; H17 2.43 2.78 2.81; H18 1.33 1.90 3.92; H19 0.68 2.68 2.46; C20 -0.92 0.33 4.20; H21 0.03 -0.23 4.32; H22 -0.83 1.26 4.79; H23 -1.72 -0.27 4.67; N24 -1.19 0.60 2.80; C25 -2.44 1.32 2.66; H26 -2.42 2.29 3.20; H27 -2.64 1.54 1.60; H28 -3.30 0.74 3.05; Zr(s) -0.11 0.27 -1.47; Al(s) 2.16 1.28 0.16; Al(s) 0.00 -2.41 -0.13"}, "run_times": ["a search for a fragment's poses with the learned potential PET-MAD (168 atoms): 2,512 s on 16 vCPUs (AMD EPYC).", "relaxations with a learned potential, and not DFT (168 atoms): 47 s on one shared H100.", "rev-vdW-DF2 relaxation of a slab, 5 runs (140 to 168 atoms): 65 to 829 s each on 16 vCPUs (AMD EPYC, Intel Xeon).", "rev-vdW-DF2 single point on a slab, with a search for lower electronic states, 3 runs (140 to 168 atoms): 54 to 482 s each on 16 vCPUs (AMD EPYC).", "r²SCAN+rVV10 single point on a slab, with a search for lower electronic states, 2 runs (140 to 168 atoms): 318 to 386 s each on 16 vCPUs (Intel Xeon).", "optB88-vdW single point on a slab, with a search for lower electronic states, 2 runs (140 to 168 atoms): 87 to 167 s each on 16 vCPUs (Intel Xeon).", "RPBE single point on a slab, with a search for lower electronic states, 2 runs (140 to 168 atoms): 33 to 102 s each on 16 vCPUs (AMD EPYC, Intel Xeon).", "rev-vdW-DF2 force constants of an adsorbate by finite differences in the DFT code, 5 runs (168 atoms): 1,551 to 2,094 s each on 16 vCPUs (AMD EPYC, Intel Xeon)."]}